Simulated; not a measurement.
{"formula": "MgSiO3", "space_group": "Cmcm", "property": "Seebeck coefficient against doping and temperature", "of": {"carriers": "holes"}, "method": {"name": "Boltzmann equation at a constant relaxation time, on r²SCAN's bands with spin–orbit coupling", "program": "The DFT code and BoltzTraP2 26.3.1", "known_error": "In our only tests with gaps over 1 eV in r²SCAN, on three oxides and TiCoSb, whose gaps reach 2.2 eV, it fell short of all 14 measured coefficients, typically by a third."}, "notes": ["BoltzTraP2 interpolated the bands from 552 k-points that symmetry leaves distinct, and misses further points near the edges by about 1 meV.", "Each mass is that of one parabolic band with as many holes and the same conductivity or Seebeck coefficient.", "The values without an axis are for grains of all orientations side by side.", "While one sign of carrier conducts, the coefficient depends on how the relaxation time changes with energy, and not on its length. The second set of values has scattering in proportion to the density of states, which in doped crystals missed measurements by more, nearly always falling short, and sometimes had the wrong sign.", "Doping only moves the Fermi level in the static crystal's bands, which is crude at 10²¹ per cm³. Phonon drag and polarons are left out, and whether the crystal can be so doped or so heated isn't calculated.", "The remaining notes are on the crystal's structure and ground state.", "The gap in r²SCAN is typically 20 to 30% too narrow, by our tests."], "caution": "Some of these results are doubtful; see the notes after them.", "structure": {"cell": {"a": 2.685, "b": 9.093, "c": 6.656}, "sites": [["Mg", "4c", 0, 0.2601, 0.25], ["Si", "4a", 0, 0, 0], ["O", "4c", 0, 0.9272, 0.25], ["O", "8f", 0, 0.3739, 0.5557]], "relaxed_in": "r²SCAN", "starting_structure": "a calculated one from the Materials Project"}, "values": {"net_doping_per_cm3": [1e+18, 1e+19, 1e+20, 1e+21], "seebeck_coefficient_microvolt_per_K": {"300 K": [764, 566, 371, 195], "600 K": [868, 670, 472, 278], "900 K": [905, 707, 509, 311]}, "seebeck_coefficient_with_scattering_by_density_of_states_microvolt_per_K": {"300 K": [669, 472, 281, 124], "600 K": [800, 602, 406, 222], "900 K": [866, 668, 470, 278]}, "seebeck_coefficient_by_axis_microvolt_per_K": {"a": {"300 K": [738, 540, 344, 164], "600 K": [836, 638, 440, 248], "900 K": [880, 682, 484, 287]}, "b": {"300 K": [732, 534, 338, 163], "600 K": [848, 650, 452, 263], "900 K": [903, 705, 507, 311]}, "c": {"300 K": [797, 599, 403, 224], "600 K": [890, 692, 494, 296], "900 K": [918, 720, 521, 322]}}, "conductivity_over_relaxation_time_1e18_per_ohm_m_s": {"300 K": [0.01, 0.1, 1.1, 11], "600 K": [0.011, 0.11, 1.1, 11], "900 K": [0.011, 0.11, 1.1, 11]}, "conductivity_over_relaxation_time_by_axis_1e18_per_ohm_m_s": {"a": {"300 K": [0.015, 0.15, 1.5, 13], "600 K": [0.012, 0.12, 1.2, 11], "900 K": [0.01, 0.1, 1.0, 9.8]}, "b": {"300 K": [0.0022, 0.022, 0.22, 1.9], "600 K": [0.0018, 0.018, 0.18, 1.7], "900 K": [0.0017, 0.017, 0.17, 1.6]}, "c": {"300 K": [0.015, 0.15, 1.5, 16], "600 K": [0.019, 0.19, 1.9, 20], "900 K": [0.02, 0.2, 2.0, 20]}}, "fermi_level_below_the_valence_band_top_eV": {"300 K": [-0.15, -0.09, -0.03, 0.04], "600 K": [-0.37, -0.25, -0.13, 0.0], "900 K": [-0.61, -0.44, -0.26, -0.07]}, "conductivity_mass_in_electron_masses": {"300 K": [2.7, 2.7, 2.7, 2.7], "600 K": [2.6, 2.6, 2.6, 2.6], "900 K": [2.7, 2.7, 2.7, 2.7]}, "seebeck_mass_in_electron_masses": {"300 K": [8.2, 8.2, 8.3, 9.2], "600 K": [9.1, 9.1, 9.1, 9.2], "900 K": [8.1, 8.1, 8.1, 8.0]}, "highest_power_factor_over_relaxation_time_1e10_W_per_m_K2_s": {"300 K": 40, "600 K": 85, "900 K": 100}, "doping_at_that_power_factor_per_cm3": {"300 K": 1e+21, "600 K": 1e+21, "900 K": 1e+21}, "seebeck_coefficient_at_that_power_factor_microvolt_per_K": {"300 K": 195, "600 K": 278, "900 K": 311}, "gap_of_these_bands_eV": 6.01}, "ground_state": {"method": "r²SCAN", "program": "dft", "energy_above_hull_meV_per_atom": 246, "magnetic_order": "none"}, "notes_on_the_results": {"notes": ["The bands have a gap of 6.01 eV, against a gap of 6.02 eV without spin–orbit coupling.", "Within 0.3 eV of their top, the valence bands have maxima at Γ (one valley), at Γ (one valley, 0.02 eV lower), at the zone-boundary point k = (0, 1, 0) (one valley, 0.09 eV lower) and at a point near k = (0.44, 0.08, 0.4) (4 valleys, 0.10 eV lower). Here k is in the reciprocal axes of the conventional cell. Valleys with a barrier of under 15 meV between them count as one.", "The highest power factor is sought among the dopings of 10¹⁷ to 10²¹ per cm³ that give the coefficient the carriers' own sign, and leave the Fermi level within 0.5 eV of the gap. At 300, 600 and 900 K it is still rising at one of those limits.", "The remaining notes are on the crystal's structure and ground state.", "The crystal lies 246 meV per atom above another structure of this formula, a measured one (COD 1548551) in space group P2_1/c."]}, "run_times": {"this_property": ["r²SCAN+SOC single point with band energies, 3 runs (10 atoms, 120 k-points): from 10 s (bands at 276 k-points) to 17 s (bands at 204 k-points) on 16 vCPUs, summing to 42 s.", "BoltzTraP2, band interpolation and Boltzmann transport (10 atoms, 7 bands, 552 irreducible k-points): 8 s on 4 vCPUs (AMD EPYC).", "BoltzTraP2, band interpolation and search for valleys (10 atoms, 7 bands, 552 irreducible k-points): 5 s on 4 vCPUs (AMD EPYC).", "Together these used 12 vCPU-minutes."]}}